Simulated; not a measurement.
{"formula": "TaCo2", "space_group": "Fd-3m", "property": "core-level shift in X-ray photoemission", "of": {"line": "Ta 4f", "reference": "tantalum, in space group 229"}, "method": {"name": "r²SCAN without spin–orbit coupling, with a core electron lifted to the Fermi level on one atom in a supercell of 48 atoms, and the valence electrons relaxed (ΔSCF). Our own script subtracts the reference crystal's result", "program": "VASP 6.6.1", "known_error": "Our only tests on magnets were ten lines of Fe, Co, Ni, NiO, Co₃Sn₂S₂, CuBi₂O₄ and VN (to which r²SCAN gives moments), of which divalent Cu's lay 1.5 eV below the measured one, and the others from 0.7 below to 0.4 above, while in ionic oxides without moments most lines were about 1 eV too high."}, "notes": ["A positive shift is a higher binding energy than the reference's. The initial-state part is from the level's depth in the ground state, and the screening part is positive where the hole is screened less well than in the reference. Satellites, vibrations and surfaces are left out.", "The level's depth is from the crystal's own cell, and the screening part from two runs of the supercell with the same settings, with the hole and without. There the hole's atom is a species of its own, and the others may have softer PAW files.", "The reference was calculated at its measured structure.", "The remaining notes are on the crystal's structure and ground state.", "A real form can lie above another if it is made at high pressure or temperature. DFT can also misrank two forms, as r²SCAN puts rutile above anatase, and hcp Co above bcc.", "r²SCAN puts the magnetic metals Cr, Fe and Co too low in energy beside many of their compounds, so one that has been made can seem unstable, most of all where that element is among its competing phases.", "r²SCAN can give a metal moments that are too large, or that the real one lacks, and can choose the wrong order."], "caution": "The crystal's structure or ground state is in some doubt; see the notes after the results.", "values": {"binding_energy_from_the_fermi_level_eV": 22.34, "binding_energy_shift_eV": 0.74, "initial_state_part_eV": 0.76, "screening_part_eV": -0.02, "counted_from": "the Fermi level", "reference_counted_from": "the Fermi level"}, "structure": {"origin_choice": 2, "cell": {"a": 6.754}, "sites": [["Ta", "8a", 0.125, 0.125, 0.125], ["Co", "16d", 0.5, 0.5, 0.5]], "relaxed_in": "r²SCAN", "starting_structure": "a measured one from the Crystallography Open Database"}, "ground_state": {"method": "r²SCAN", "program": "our DFT code", "energy_above_hull_meV_per_atom": 34, "magnetic_order": "ferromagnetic"}, "notes_on_the_results": {"notes": ["The spins were started in the crystal's ferromagnetic order. The reference, tantalum, is calculated with no moments allowed, so any shift includes what the moments themselves do. The hole changes its atom's valence moment from 0.2 to 0.6 μB. A real line then has satellites, and this is the energy of its best screened part.", "The remaining notes are on the crystal's structure and ground state.", "Another structure of this formula, one built by analogy in space group I4/mmm, lies 12 meV per atom below the crystal."]}, "run_times": {"this_property": ["VASP, r²SCAN ground state with its core levels, 2 runs: 19 s (1 atom, 23×23×23 k-mesh) and 3.4 min (6 atoms, 11×11×11 k-mesh, spin-polarised) on 16 vCPUs.", "VASP, r²SCAN ΔSCF core-level binding energy from a ground state and a core-hole run, 2 runs (4×4×4 k-mesh): 5.0 min (27 atoms) and 29 min (48 atoms, spin-polarised) on 16 vCPUs.", "Together these used 10 vCPU-hours.", "Its runs, timed or not, include those on its reference."]}}